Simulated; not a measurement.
{"series": "Core levels of the products of the adsorption of AlEt3 on bare silicides and aluminides", "what_changes": "the compound", "about": "These values are gathered from the members' own records, and the series may have further members that aren't given here. A pair of members is compared in the methods that have both. The methods disagree on it if two put it in opposite orders, each by more than any stated margin, and it's otherwise too close to tell if one is within that margin. Signs are counted likewise. A percentage is null where the mean size is within the margin. Agreement between methods doesn't show that they're right.", "quantities": [{"quantity": "Al 2p3/2 binding energy from the Fermi level, in eV", "methods_and_checks": ["Plane-wave PAW DFT in VASP 6.6.1, as the difference of total energies with and without a core hole, corrected on a surface for the hole's periodic images. Each functional takes the same structure, which r²SCAN+rVV10 in our DFT code relaxed, mostly from a learned potential's proposal. Each element's binding energies are tied to one measured line, so the functionals' agreement on their size shows little, and it's their changes between members that test them. The runs have a frozen core, and on our test molecules r²SCAN's 2p shifts of Al, Si, P and S were on average 6 to 7% larger than all-electron PySCF's, by up to 0.6 eV, and some metals' were off by as large a share or more. A small shift whose initial- and final-state parts nearly cancel can be off by a larger one. A member with unlike atoms of an element gives the sort that its note names. Unless the quantity names an element, that atom can be of another element from one member to the next, as the one that binds comes first. Outside metals each face has its own zero, its vacuum level, so a change of binding energy between faces includes that of their potentials, and spectra wouldn't show it as it stands. Members can differ in their site and coverage, and their own records have the known errors."], "members": [{"member": "bare CoSi₂(111), ending in a Si–Co–Si trilayer", "note": "2p3/2 of Al in C2H5Al, bonded to C, and to 3 Si and 3 Co of the surface; its sort is unchecked against measurements", "r²SCAN": 72.51, "RPBE": 72.57, "PBEsol": 72.58}, {"member": "bare NiSi(010), in the setting Pnma, whose b is the shortest axis", "note": "2p3/2 of Al in C4H10Al, bonded to 2 C, and to 2 Ni of the surface; its sort is unchecked against measurements", "r²SCAN": 72.8, "RPBE": 72.83, "PBEsol": 72.81}], "agreement": {"margin": 0.1, "all methods": {"on_each_member's_sign": {"agree": 2, "disagree": 0}, "on_each_pair's_order": {"agree": 1, "disagree": 0}}, "RPBE against r²SCAN": {"on_each_member's_sign": {"agree": 2, "disagree": 0}, "on_each_pair's_order": {"agree": 1, "disagree": 0}, "mean_difference": 0.045, "mean_absolute_difference_as_percent_of_the_mean_size": 0.1, "mean_absolute_difference_in_changes_between_members_as_percent_of_their_mean_size": 10.3}, "PBEsol against r²SCAN": {"on_each_member's_sign": {"agree": 2, "disagree": 0}, "on_each_pair's_order": {"agree": 1, "disagree": 0}, "mean_difference": 0.04, "mean_absolute_difference_as_percent_of_the_mean_size": 0.1, "mean_absolute_difference_in_changes_between_members_as_percent_of_their_mean_size": 20.7}}}, {"quantity": "shift from free AlEt3's Al bonded to 3 C, in eV", "methods_and_checks": ["Plane-wave PAW DFT in VASP 6.6.1, as the difference of total energies with and without a core hole, corrected on a surface for the hole's periodic images. Each functional takes the same structure, which r²SCAN+rVV10 in our DFT code relaxed, mostly from a learned potential's proposal. Each element's binding energies are tied to one measured line, so the functionals' agreement on their size shows little, and it's their changes between members that test them. The runs have a frozen core, and on our test molecules r²SCAN's 2p shifts of Al, Si, P and S were on average 6 to 7% larger than all-electron PySCF's, by up to 0.6 eV, and some metals' were off by as large a share or more. A small shift whose initial- and final-state parts nearly cancel can be off by a larger one. A member with unlike atoms of an element gives the sort that its note names. Unless the quantity names an element, that atom can be of another element from one member to the next, as the one that binds comes first. Outside metals each face has its own zero, its vacuum level, so a change of binding energy between faces includes that of their potentials, and spectra wouldn't show it as it stands. Members can differ in their site and coverage, and their own records have the known errors."], "members": [{"member": "bare CoSi₂(111), ending in a Si–Co–Si trilayer", "note": "2p3/2 of Al in C2H5Al, bonded to C, and to 3 Si and 3 Co of the surface; counted from free AlEt3's Al bonded to 3 C; its sort is unchecked against measurements", "r²SCAN": -1.11, "RPBE": -1.22, "PBEsol": -1.1}, {"member": "bare NiSi(010), in the setting Pnma, whose b is the shortest axis", "note": "2p3/2 of Al in C4H10Al, bonded to 2 C, and to 2 Ni of the surface; counted from free AlEt3's Al bonded to 3 C; its sort is unchecked against measurements", "r²SCAN": -1.39, "RPBE": -1.47, "PBEsol": -1.34}], "agreement": {"margin": 0.1, "all methods": {"on_each_member's_sign": {"agree": 2, "disagree": 0}, "on_each_pair's_order": {"agree": 1, "disagree": 0}}, "RPBE against r²SCAN": {"on_each_member's_sign": {"agree": 2, "disagree": 0}, "on_each_pair's_order": {"agree": 1, "disagree": 0}, "mean_difference": -0.095, "mean_absolute_difference_as_percent_of_the_mean_size": 7.6, "mean_absolute_difference_in_changes_between_members_as_percent_of_their_mean_size": 10.7}, "PBEsol against r²SCAN": {"on_each_member's_sign": {"agree": 2, "disagree": 0}, "on_each_pair's_order": {"agree": 1, "disagree": 0}, "mean_difference": 0.03, "mean_absolute_difference_as_percent_of_the_mean_size": 2.4, "mean_absolute_difference_in_changes_between_members_as_percent_of_their_mean_size": 14.3}}}, {"quantity": "C 1s binding energy from the Fermi level, in eV", "methods_and_checks": ["Plane-wave PAW DFT in VASP 6.6.1, as the difference of total energies with and without a core hole, corrected on a surface for the hole's periodic images. Each functional takes the same structure, which r²SCAN+rVV10 in our DFT code relaxed, mostly from a learned potential's proposal. Each element's binding energies are tied to one measured line, so the functionals' agreement on their size shows little, and it's their changes between members that test them. The runs have a frozen core, and on our test molecules r²SCAN's 2p shifts of Al, Si, P and S were on average 6 to 7% larger than all-electron PySCF's, by up to 0.6 eV, and some metals' were off by as large a share or more. A small shift whose initial- and final-state parts nearly cancel can be off by a larger one. A member with unlike atoms of an element gives the sort that its note names. Unless the quantity names an element, that atom can be of another element from one member to the next, as the one that binds comes first. Outside metals each face has its own zero, its vacuum level, so a change of binding energy between faces includes that of their potentials, and spectra wouldn't show it as it stands. Members can differ in their site and coverage, and their own records have the known errors."], "members": [{"member": "bare CoSi₂(111), ending in a Si–Co–Si trilayer", "note": "1s of C in C2H5, bonded to 2 H and C, and to Si of the surface; its sort is unchecked against measurements", "r²SCAN": 283.37, "RPBE": 283.46, "PBEsol": 283.52}, {"member": "bare NiSi(010), in the setting Pnma, whose b is the shortest axis", "note": "1s of C in C2H5, bonded to 2 H and C, and to Si of the surface; its sort is unchecked against measurements", "r²SCAN": 283.81, "RPBE": 283.85, "PBEsol": 283.91}], "agreement": {"margin": 0.1, "all methods": {"on_each_member's_sign": {"agree": 2, "disagree": 0}, "on_each_pair's_order": {"agree": 1, "disagree": 0}}, "RPBE against r²SCAN": {"on_each_member's_sign": {"agree": 2, "disagree": 0}, "on_each_pair's_order": {"agree": 1, "disagree": 0}, "mean_difference": 0.065, "mean_absolute_difference_as_percent_of_the_mean_size": 0.0, "mean_absolute_difference_in_changes_between_members_as_percent_of_their_mean_size": 11.4}, "PBEsol against r²SCAN": {"on_each_member's_sign": {"agree": 2, "disagree": 0}, "on_each_pair's_order": {"agree": 1, "disagree": 0}, "mean_difference": 0.125, "mean_absolute_difference_as_percent_of_the_mean_size": 0.0, "mean_absolute_difference_in_changes_between_members_as_percent_of_their_mean_size": 11.4}}}, {"quantity": "shift from free AlEt3's C bonded to 2 H, C and Al, in eV", "methods_and_checks": ["Plane-wave PAW DFT in VASP 6.6.1, as the difference of total energies with and without a core hole, corrected on a surface for the hole's periodic images. Each functional takes the same structure, which r²SCAN+rVV10 in our DFT code relaxed, mostly from a learned potential's proposal. Each element's binding energies are tied to one measured line, so the functionals' agreement on their size shows little, and it's their changes between members that test them. The runs have a frozen core, and on our test molecules r²SCAN's 2p shifts of Al, Si, P and S were on average 6 to 7% larger than all-electron PySCF's, by up to 0.6 eV, and some metals' were off by as large a share or more. A small shift whose initial- and final-state parts nearly cancel can be off by a larger one. A member with unlike atoms of an element gives the sort that its note names. Unless the quantity names an element, that atom can be of another element from one member to the next, as the one that binds comes first. Outside metals each face has its own zero, its vacuum level, so a change of binding energy between faces includes that of their potentials, and spectra wouldn't show it as it stands. Members can differ in their site and coverage, and their own records have the known errors."], "members": [{"member": "bare CoSi₂(111), ending in a Si–Co–Si trilayer", "note": "1s of C in C2H5, bonded to 2 H and C, and to Si of the surface; counted from free AlEt3's C bonded to 2 H, C and Al; its sort is unchecked against measurements", "r²SCAN": -0.7, "RPBE": -0.82, "PBEsol": -0.76}, {"member": "bare NiSi(010), in the setting Pnma, whose b is the shortest axis", "note": "1s of C in C2H5, bonded to 2 H and C, and to Si of the surface; counted from free AlEt3's C bonded to 2 H, C and Al; its sort is unchecked against measurements", "r²SCAN": -0.83, "RPBE": -0.95, "PBEsol": -0.84}], "agreement": {"margin": 0.1, "all methods": {"on_each_member's_sign": {"agree": 2, "disagree": 0}, "on_each_pair's_order": {"agree": 0, "disagree": 0, "too_close_to_tell": 1}}, "RPBE against r²SCAN": {"on_each_member's_sign": {"agree": 2, "disagree": 0}, "on_each_pair's_order": {"agree": 1, "disagree": 0}, "mean_difference": -0.12, "mean_absolute_difference_as_percent_of_the_mean_size": 15.7, "mean_absolute_difference_in_changes_between_members_as_percent_of_their_mean_size": 0.0}, "PBEsol against r²SCAN": {"on_each_member's_sign": {"agree": 2, "disagree": 0}, "on_each_pair's_order": {"agree": 0, "disagree": 0, "too_close_to_tell": 1}, "mean_difference": -0.035, "mean_absolute_difference_as_percent_of_the_mean_size": 4.6, "mean_absolute_difference_in_changes_between_members_as_percent_of_their_mean_size": 38.5}}}, {"quantity": "shift from free AlEt3's C bonded to 3 H and C, in eV", "methods_and_checks": ["Plane-wave PAW DFT in VASP 6.6.1, as the difference of total energies with and without a core hole, corrected on a surface for the hole's periodic images. Each functional takes the same structure, which r²SCAN+rVV10 in our DFT code relaxed, mostly from a learned potential's proposal. Each element's binding energies are tied to one measured line, so the functionals' agreement on their size shows little, and it's their changes between members that test them. The runs have a frozen core, and on our test molecules r²SCAN's 2p shifts of Al, Si, P and S were on average 6 to 7% larger than all-electron PySCF's, by up to 0.6 eV, and some metals' were off by as large a share or more. A small shift whose initial- and final-state parts nearly cancel can be off by a larger one. A member with unlike atoms of an element gives the sort that its note names. Unless the quantity names an element, that atom can be of another element from one member to the next, as the one that binds comes first. Outside metals each face has its own zero, its vacuum level, so a change of binding energy between faces includes that of their potentials, and spectra wouldn't show it as it stands. Members can differ in their site and coverage, and their own records have the known errors."], "members": [{"member": "bare CoSi₂(111), ending in a Si–Co–Si trilayer", "note": "1s of C in C2H5, bonded to 3 H and C; counted from free AlEt3's C bonded to 3 H and C; its sort is unchecked against measurements", "r²SCAN": -0.91, "RPBE": -1.02, "PBEsol": -0.97}, {"member": "bare NiSi(010), in the setting Pnma, whose b is the shortest axis", "note": "1s of C in C2H5, bonded to 3 H and C; counted from free AlEt3's C bonded to 3 H and C; its sort is unchecked against measurements", "r²SCAN": -1.23, "RPBE": -1.34, "PBEsol": -1.24}], "agreement": {"margin": 0.1, "all methods": {"on_each_member's_sign": {"agree": 2, "disagree": 0}, "on_each_pair's_order": {"agree": 1, "disagree": 0}}, "RPBE against r²SCAN": {"on_each_member's_sign": {"agree": 2, "disagree": 0}, "on_each_pair's_order": {"agree": 1, "disagree": 0}, "mean_difference": -0.11, "mean_absolute_difference_as_percent_of_the_mean_size": 10.3, "mean_absolute_difference_in_changes_between_members_as_percent_of_their_mean_size": 0.0}, "PBEsol against r²SCAN": {"on_each_member's_sign": {"agree": 2, "disagree": 0}, "on_each_pair's_order": {"agree": 1, "disagree": 0}, "mean_difference": -0.035, "mean_absolute_difference_as_percent_of_the_mean_size": 3.3, "mean_absolute_difference_in_changes_between_members_as_percent_of_their_mean_size": 15.6}}}, {"quantity": "shift from the substrate's own line, of a surface atom that the species has changed, in eV", "methods_and_checks": ["Plane-wave PAW DFT in VASP 6.6.1, as the difference of total energies with and without a core hole, corrected on a surface for the hole's periodic images. Each functional takes the same structure, which r²SCAN+rVV10 in our DFT code relaxed, mostly from a learned potential's proposal. Each element's binding energies are tied to one measured line, so the functionals' agreement on their size shows little, and it's their changes between members that test them. The runs have a frozen core, and on our test molecules r²SCAN's 2p shifts of Al, Si, P and S were on average 6 to 7% larger than all-electron PySCF's, by up to 0.6 eV, and some metals' were off by as large a share or more. A small shift whose initial- and final-state parts nearly cancel can be off by a larger one. A member with unlike atoms of an element gives the sort that its note names. Unless the quantity names an element, that atom can be of another element from one member to the next, as the one that binds comes first. Outside metals each face has its own zero, its vacuum level, so a change of binding energy between faces includes that of their potentials, and spectra wouldn't show it as it stands. Members can differ in their site and coverage, and their own records have the known errors."], "members": [{"member": "bare CoSi₂(111), ending in a Si–Co–Si trilayer", "note": "2p3/2 of surface Co bonded to 7 Si, and to Al of the species; its sort is unchecked against measurements", "r²SCAN": -0.32, "RPBE": -0.32, "PBEsol": -0.31}, {"member": "bare NiSi(010), in the setting Pnma, whose b is the shortest axis", "note": "2p3/2 of surface Ni bonded to 4 Si, and to C and Al of the species; its sort is unchecked against measurements", "r²SCAN": -0.52, "RPBE": -0.51, "PBEsol": -0.5}], "agreement": {"margin": 0.1, "all methods": {"on_each_member's_sign": {"agree": 2, "disagree": 0}, "on_each_pair's_order": {"agree": 1, "disagree": 0}}, "RPBE against r²SCAN": {"on_each_member's_sign": {"agree": 2, "disagree": 0}, "on_each_pair's_order": {"agree": 1, "disagree": 0}, "mean_difference": 0.005, "mean_absolute_difference_as_percent_of_the_mean_size": 1.2, "mean_absolute_difference_in_changes_between_members_as_percent_of_their_mean_size": 5.0}, "PBEsol against r²SCAN": {"on_each_member's_sign": {"agree": 2, "disagree": 0}, "on_each_pair's_order": {"agree": 1, "disagree": 0}, "mean_difference": 0.015, "mean_absolute_difference_as_percent_of_the_mean_size": 3.6, "mean_absolute_difference_in_changes_between_members_as_percent_of_their_mean_size": 5.0}}}]}